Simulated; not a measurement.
{"formula": "ErFe6Ga6", "space_group": "Immm", "property": "orbital make-up of the electronic states", "method": {"name": "r²SCAN, with Löwdin's projections of the states", "program": "our DFT code", "known_error": "In our tests on 61 crystals, our DFT code and VASP agreed within 0.05 eV on a centre and 1 point on a share nine times in ten, but another choice of orbitals often changes a share by 10 to 60% of itself, and typically moves a centre by 0.1 eV, or by 0.3 for an early metal's d and 0.7 for a metal's p."}, "notes": ["Our DFT code projects the states on free atoms' orbitals, made orthogonal by Löwdin's method, and our own script averages over energy, so counts and shares are approximate.", "A shell's centre is the mean energy of the middle 80% of its filled states, over all its element's atoms, and its marks are the means around their 10% and 90% points. Its count includes its share of the bonds, so a formally empty shell has one too.", "Energies are from the Fermi level, and states are counted down to −12 eV, or −17 for Er 5d, Ga 4s and Ga 4p. A shell may have gaps between its marks, so its centre is a mean and needn't be a level. Weight in a distant band can pull a mark far out, and the centre too.", "Densities of states are of both spins, and are converged to about 5%, except beside narrow peaks and in dips. Those at the Fermi level are averaged over about 0.1 eV, so beside a steep edge they take in its tail.", "The rest of the states lies in shells that aren't named, such as most elements' outer s, or in no orbital, as between the atoms. Most metals' empty p shells aren't projected on, so their neighbours' counts and shares take in part of that weight.", "The d shell of Er is wide enough to take in part of the neighbours' states, so its weight in the filled states and at the Fermi level can be too high.", "The remaining notes are on the crystal's structure and ground state.", "Er is calculated as trivalent, with its 4f electrons held in the core, so their moment and levels are left out. Its PAW file is pslibrary's, regenerated with an added f projector that was set by agreement with VASP.", "r²SCAN can give a metal moments that are too large, or that the real one lacks, and can choose the wrong order."], "values": {"filled_shells": {"Er 5d": {"electrons_per_atom": 2.5, "centre_eV": -2.85, "lower_mark_eV": -7.1, "upper_mark_eV": -0.5}, "Fe 3d": {"electrons_per_atom": 6.8, "centre_eV": -2.48, "lower_mark_eV": -4.3, "upper_mark_eV": -0.8}, "Ga 4s": {"electrons_per_atom": 1.2, "centre_eV": -6.67, "lower_mark_eV": -9.8, "upper_mark_eV": -2.4}, "Ga 4p": {"electrons_per_atom": 2.3, "centre_eV": -3.53, "lower_mark_eV": -8.1, "upper_mark_eV": -0.8}}, "states_at_the_fermi_level_per_eV_per_atom": 0.39, "mean_states_per_eV_per_atom_in_ranges_from_the_fermi_level": {"−1.5 to 0 eV": 0.73, "−0.3 to 0 eV": 0.45, "0 to 0.3 eV": 0.47, "0 to 1.5 eV": 0.51}, "shares_at_the_fermi_level_percent": {"Fe 3d": 56, "Ga 4p": 30, "Er 5d": 7, "Ga 4s": 3, "the rest": 4}, "states_at_the_fermi_level_per_eV_per_atom_of_its_element": {"Er 5d": 0.36, "Fe 3d": 0.48, "Ga 4s": 0.024, "Ga 4p": 0.26}}, "structure": {"cell": {"a": 5.001, "b": 8.524, "c": 8.6}, "sites": [["Er", "2a", 0, 0, 0], ["Fe", "4h", 0, 0.258, 0.5], ["Fe", "8k", 0.25, 0.25, 0.25], ["Ga", "4g", 0, 0.333, 0], ["Ga", "4i", 0, 0, 0.345], ["Ga", "4j", 0.5, 0, 0.1862]], "relaxed_in": "r²SCAN", "starting_structure": "a calculated one from the Materials Project"}, "ground_state": {"method": "r²SCAN", "program": "our DFT code", "energy_above_hull_meV_per_atom": 0, "magnetic_order_without_4f_moments": "ferromagnetic"}, "notes_on_the_results": {"notes": ["Within 1.5 eV of the Fermi level the density of states, per eV and atom and averaged over about 0.1 eV, is highest (1.12) at the lower end of that range. Within 1.5 eV of the Fermi level it is lowest (0.39) at the Fermi level."]}, "run_times": {"this_property": ["Our DFT code, r²SCAN single point with density of states (13 atoms, 8×8×8 k-mesh, 15×15×15 k-mesh for the density of states, spin-polarised): 3.2 min on 16 vCPUs (AMD EPYC)."]}}